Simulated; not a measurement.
{"formula": "InGaI2", "space_group": "R-3m", "property": "spin–orbit splittings at the band edges", "method": {"name": "r²SCAN with spin–orbit coupling", "program": "dft", "known_error": "In our tests on 11 semiconductors with no atom heavier than tellurium, r²SCAN's split-off energies were typically 5% under the measured ones (in Carrier and Wei, arXiv:cond-mat/0403409), while its gaps are usually too narrow, and its spin splittings have had only one test against measurement (Sakano et al., arXiv:1205.3005)."}, "notes": ["The bands, and so the gap, were made self-consistent with spin–orbit coupling, with no atom moved.", "The crystal has an inversion, which with time reversal keeps every level twofold, so no band's spins are split.", "Coordinates of k are in the reciprocal axes of the conventional cell.", "The remaining notes are on the crystal's structure and ground state.", "The gap of a halide in r²SCAN+rVV10 is typically 25 to 35% too narrow, by our tests."], "values": {"r²SCAN_gap_without_the_coupling_eV": 1.31, "r²SCAN_gap_with_the_coupling_eV": 1.26, "valence_top_at": "Γ", "conduction_bottom_at": "zone-boundary point k = (0, 0.5, 1)", "valence_spin_splitting_meV": 0, "valence_spin_splitting_coefficient_α_eV_Å": 0, "conduction_spin_splitting_meV": 0, "conduction_spin_splitting_coefficient_α_eV_Å": 0}, "structure": {"cell": {"a": 4.696, "c": 23.477}, "sites": [["In", "3a", 0, 0, 0], ["Ga", "3b", 0, 0, 0.5], ["I", "6c", 0, 0, 0.2443]], "relaxed_in": "r²SCAN+rVV10", "starting_structure": "a calculated one from the Alexandria database"}, "ground_state": {"method": "r²SCAN+rVV10", "program": "dft", "energy_above_hull_meV_per_atom": 106, "magnetic_order": "none"}, "notes_on_the_results": {"notes": ["Without the coupling, neither edge is a threefold level that lies clear of the other bands, so no split-off energy is given."]}, "run_times": {"this_property": ["r²SCAN single point, 2 runs (4 atoms): 5 s (64 k-points) and 9 s (256 k-points) on 4 vCPUs (Intel Xeon).", "r²SCAN single point with band energies, 2 runs (4 atoms, 64 k-points): 7 s (bands at 9 k-points) and 9 s (bands at 48 k-points) on 4 vCPUs (Intel Xeon).", "r²SCAN+SOC single point with band energies (4 atoms, 64 k-points, with a search for the band edges over many further k-points): 9 s on 16 vCPUs (Intel Xeon).", "Together these used 4.4 vCPU-minutes."]}}